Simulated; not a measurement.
{"formula": "Zn3GaRhO6", "space_group": "R3m", "property": "electric field gradients and quadrupole couplings", "method": {"name": "r²SCAN", "program": "dft", "known_error": "In our tests on 74 crystals, 83 quadrupole couplings of various elements lay typically 10% from the measured ones, and within 25% four times in five, though small ones can be far off."}, "notes": ["The gradients are for atoms at rest. Vzz is the tensor's principal value of largest size. A coupling is the size of eQVzz/h, for the isotope's tabulated quadrupole moment Q (Stone, IAEA, INDC(NDS)-0833, 2021). A site's number counts its element's sites in the structure's order.", "The remaining notes are on the crystal's structure and ground state.", "The gap of an oxide of Zn, Cd, In or tetravalent Sn in r²SCAN is often half the real one."], "structure": {"cell": {"a": 3.224, "c": 41.029}, "sites": [["Zn", "3a", 0, 0, 0], ["Zn", "3a", 0, 0, 0.1286], ["Zn", "3a", 0, 0, 0.5258], ["Ga", "3a", 0, 0, 0.3976], ["Rh", "3a", 0, 0, 0.2629], ["O", "3a", 0, 0, 0.0644], ["O", "3a", 0, 0, 0.1766], ["O", "3a", 0, 0, 0.3493], ["O", "3a", 0, 0, 0.4461], ["O", "3a", 0, 0, 0.5735], ["O", "3a", 0, 0, 0.9524]], "relaxed_in": "r²SCAN", "starting_structure": "a calculated one, made by putting other elements into a structure from the Materials Project or the Crystallography Open Database and relaxing it with the learned potential PET-OMat"}, "values": {"sites": {"Zn1": {"Vzz_1e21_V_per_m2": -0.088, "asymmetry": 0.0, "isotope": "67Zn", "quadrupole_coupling_size_MHz": 0.258, "highest_NQR_line_MHz": 0.078}, "Zn2": {"Vzz_1e21_V_per_m2": -0.195, "asymmetry": 0.0, "isotope": "67Zn", "quadrupole_coupling_size_MHz": 0.575, "highest_NQR_line_MHz": 0.172}, "Zn3": {"Vzz_1e21_V_per_m2": 0.176, "asymmetry": 0.0, "isotope": "67Zn", "quadrupole_coupling_size_MHz": 0.519, "highest_NQR_line_MHz": 0.156}, "Ga": {"Vzz_1e21_V_per_m2": -2.1, "asymmetry": 0.0, "Vzz_axis": "along c (towards a neighbouring O)", "isotope": "69Ga", "quadrupole_coupling_size_MHz": 8.68, "highest_NQR_line_MHz": 4.34}, "Rh": {"Vzz_1e21_V_per_m2": -3.69, "asymmetry": 0.0}, "O1": {"Vzz_1e21_V_per_m2": -11.1, "asymmetry": 0.0, "isotope": "17O", "quadrupole_coupling_size_MHz": 6.85, "highest_NQR_line_MHz": 2.05}, "O2": {"Vzz_1e21_V_per_m2": 0.0}, "O3": {"Vzz_1e21_V_per_m2": 1.4, "asymmetry": 0.0, "isotope": "17O", "quadrupole_coupling_size_MHz": 0.864, "highest_NQR_line_MHz": 0.259}, "O4": {"Vzz_1e21_V_per_m2": 1.5, "asymmetry": 0.0, "isotope": "17O", "quadrupole_coupling_size_MHz": 0.927, "highest_NQR_line_MHz": 0.278}, "O5": {"Vzz_1e21_V_per_m2": -2.35, "asymmetry": 0.0, "isotope": "17O", "quadrupole_coupling_size_MHz": 1.46, "highest_NQR_line_MHz": 0.437}, "O6": {"Vzz_1e21_V_per_m2": -2.25, "asymmetry": 0.0, "isotope": "17O", "quadrupole_coupling_size_MHz": 1.39, "highest_NQR_line_MHz": 0.417}}}, "ground_state": {"method": "r²SCAN", "program": "dft", "energy_above_hull_meV_per_atom": 32, "magnetic_order": "none"}, "notes_on_the_results": {"notes": ["By Löwdin's projections, Ga's p orbital along the axis of Vzz holds 0.46 electrons, and the two across it 0.42 each on average. These counts move charge from anions to cations, so they compare only between sites with like neighbours, and to about 0.03 electron. In our tests an imbalance of under 0.2 electron followed the gradient poorly.", "At O2, Vzz is under 0.005 in size, and is counted as zero."]}, "run_times": {"this_property": ["r²SCAN single point with electric field gradients (11 atoms, 361 k-points): 13 s on 4 vCPUs (AMD EPYC).", "r²SCAN single point (11 atoms, 361 k-points): 19 s on 4 vCPUs (AMD EPYC).", "Together these used 2.1 vCPU-minutes."]}}